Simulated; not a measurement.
{"formula": "Au2(Se2O5)(SeO3)2", "space_group": "C2/c", "property": "point defect", "of": {"defect": "interstitial Li"}, "method": {"name": "HSE06 supercell at one k-point, with the atoms held where r²SCAN left them after a search in PBEsol, and corrected for its size", "program": "VASP 6.6.1, with our DFT code for the band gap and the permittivities, and pydefect 0.10.1 for the correction"}, "notes": ["Charges from +1 to −1 were calculated, in a supercell of 102 atoms whose images lie 12.0 Å apart. There, at one mean-value k-point, away from Γ, VASP relaxed seven defect structures with PBEsol, and then, with r²SCAN, the best at each charge that the defect held. A relaxation stops, often at its first step in the second functional, once it is predicted to gain under 4 meV more in the first or 8 meV in the second, and that gain is counted. One that runs out of steps may have up to 50 meV left. The size correction (after Kumagai and Oba) uses a static permittivity of 5.4 to 10.7 by axis.", "Only its likeliest places were calculated, so a lower one may have been missed. Only the nearest neighbours are listed, so longer bonds may be left out.", "The remaining notes are on the crystal's structure and ground state.", "In our tests on compounds of Rh, Ir, Pd, Pt or Au with oxygen or a halogen, the gap in r²SCAN was typically 30 to 50% narrower than HSE06's, which may itself be too wide."], "caution": "Some of these results are doubtful; see the notes after them.", "values": {"host_band_gap_eV": 2.98, "stable_charges": [1, 0], "further_charges_may_be_stable": true, "transition_levels": [{"charges": "+1/0", "above_valence_band_eV": 2.1, "below_conduction_band_eV": 0.88}]}, "structure": {"cell": {"a": 20.503, "b": 4.189, "c": 13.412, "beta": 115.25}, "sites": [["Au", "4a", 0, 0, 0], ["Au", "4c", 0.25, 0.25, 0], ["Se", "8f", 0.0757, 0.2509, 0.2486], ["Se", "8f", 0.1675, 0.2377, 0.5877], ["O", "4e", 0, 0.0173, 0.25], ["O", "8f", 0.0342, 0.3575, 0.1096], ["O", "8f", 0.0966, 0.0102, 0.499], ["O", "8f", 0.1285, 0.0451, 0.7537], ["O", "8f", 0.1772, 0.4122, 0.4777], ["O", "8f", 0.2337, 0.0501, 0.1243]], "relaxed_in": "r²SCAN", "starting_structure": "a measured one from the Crystallography Open Database"}, "ground_state": {"method": "r²SCAN", "program": "our DFT code", "energy_above_hull_meV_per_atom": 0, "magnetic_order": "none"}, "notes_on_the_results": {"notes": ["VASP then ran HSE06 on three of the defect's structures and on the perfect cell, with the atoms held. Those are the states that were stable in r²SCAN or might become so, and the hybrid hasn't tested any other charge. The valence-band top is the perfect cell's highest level, moved by r²SCAN's step from its k-point to the true top, and the gap of 3.0 eV is HSE06's by our DFT code. These values leave out spin–orbit coupling, which widens the ground state's gap by 0.05 eV.", "As the Fermi level rises through the gap, the defect's charge goes from +1 to 0. (+1/0) lies 2.10 eV above the valence-band top and 0.88 eV below the conduction-band bottom. No negative state was found to be stable in the gap (but no starting structure put a second electron into the first one's distortion).", "Counting from the valence-band top, the study from r²SCAN's energies, in the same gap, has (+1/0) at 1.87 eV. That study's energy at a charge of 0 isn't plain r²SCAN's, whose self-interaction tends to spread a carrier. The trapped electron's energy is taken from its orbital, as calculated in the same structure without that carrier. Not all of that study's levels are settled.", "At a charge of +1, it has 4 O at 1.96 to 2.28 Å. At a charge of 0, with one unpaired electron and 57% of the atoms' spin on one Au, it has 3 O at 1.94 to 2.03 Å.", "With self-interaction taken out, the study in r²SCAN traps an electron 1.11 eV from the conduction-band bottom, at a charge of 0. Methods can differ by half an eV or more on such a carrier, even on one structure.", "HSE06 often makes so wide a gap too narrow, by a few tenths of an eV or, in the widest, by over 2 eV, so levels may lie further from one edge or both than is given, and one just inside the true gap may be missed."], "on_the_method": {"known_error": "This sort of defect wasn't checked systematically, but donors' levels deeper than 0.1 eV were 0.3 eV from measured ones on average, and anion vacancies' 0.5 eV."}}, "run_times": {"this_property": ["Our DFT code, r²SCAN single point (34 atoms, 24 k-points): 18 s on 4 vCPUs (AMD EPYC).", "Our DFT code, HSE06 single point with band energies (34 atoms, 24 k-points, bands at 3 k-points): 4.2 min on 32 vCPUs (AMD EPYC).", "Our DFT code, r²SCAN single point with band energies (34 atoms, 48 k-points, bands at 4 k-points): 16 s on 16 vCPUs (AMD EPYC).", "Our DFT code, r²SCAN DFPT Γ-point phonons, permittivity and Born charges with their ground state (34 atoms, 40 k-points, further k-points of its own for the field's response): 3.6 min on 16 vCPUs (AMD EPYC).", "pydefect, finite-size charge corrections, 15 runs: 2 to 6 s each on 4 vCPUs, summing to 43 s.", "Its runs, timed or not, include those on the perfect crystal, and the semilocal search for the defect's structures."]}}